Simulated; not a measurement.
{"step": "CHCHCHCHCHCHCCH* → CHCHCHCHCCH* + C2H2*", "face": "θ-CuAl₂(001)", "about": "Part of a network of reactions for the thermal atomic layer deposition of CuAl2 on itself. The slab was cut from the crystal at rev-vdW-DF2's lattice (a = 6.044, c = 4.870 Å), and is 7.1 Å thick, with its lowest 55% of atoms held and Al outermost. In rev-vdW-DF2 it had the lowest surface energy of 29 endings of 9 low-index faces that aren't polar, each in its smallest cell, at chemical potentials midway between those of the film's equilibria with its two neighbouring solids. In rev-vdW-DF2's tests of this slab with Cl, CO and an adatom, a finer k-mesh than the energies' moved an energy of adsorption by up to 0.07 eV (5.8%), a wider cell (where the site was the same) by 0.02 eV (1.8%), and more held layers by 0.10 eV (8.0%), where the percentages are of those energies' mean size. The film is taken to be this form of the crystal, though it may grow in another, or be amorphous.", "method": "Plane-wave PAW DFT in our DFT code. rev-vdW-DF2 made the structures and vibrations, from starts that learned potentials proposed, and r²SCAN+rVV10, optB88-vdW and RPBE are single points on those structures. optB88-vdW is close kin to rev-vdW-DF2, so their agreement shows little, and RPBE has no dispersion, so it binds large fragments too weakly. A star marks what is adsorbed. Each fragment is alone in its cell on a clean face, where a film that grows is crowded and rough. Energies are electronic, with no zero-point energy unless they say so. The slab is Al64Cu24, with its lowest 48 atoms held, in a cell of 1.46 nm² by 25 Å, with a dipole correction. Its k-mesh is 3×3 for structures and 3×3 for energies, which are extrapolated from a Gaussian smearing of 0.2 eV. Each energy had a search for lower electronic states. rev-vdW-DF2's also tested for a magnet, and the other methods have spin only where it found one. Wavenumbers are with the slab held still, so by the reduced mass the stretch of a bond to one of its atoms is too low, by up to about half where that atom is much the lighter. Reactants and products are each at their lowest found, and apart, from runs that aren't among those timed here. Atoms count as bonded within 1.22 times the sum of their covalent radii plus 0.1 Å, and hollows of different stacking aren't told apart.", "search": "The learned potential PET-MAD began 18 scans and 40 guesses with the bonds half made, and refined the lowest, which it also tried at 24 other places. Another learned potential climbed from 32 copies of the lowest tops. DFT tried 3 of the lowest paths, and a lower one may exist. Moves between sites and conformers are taken to be faster than the step. One calculator jumped between all these structures, which is the likely cause of any warning on its trajectory's energy.", "known_errors": ["Against 15 barriers of small molecules on Ru, Rh, Ir and NiAl, derived from measurements (three are those of functionals that match molecular beams, one of them RPBE), the mean absolute error was 0.41 eV (46% of the mean size) in rev-vdW-DF2, 0.50 (55%) in r²SCAN+rVV10, 0.35 (39%) in optB88-vdW and 0.16 (18%) in RPBE. On average rev-vdW-DF2 put the 7 from the gas 0.56 eV (77%) too low, the 5 splittings on the surface 0.29 eV (31%) too low and the 3 recombinations 0.28 eV (22%) too high. In rev-vdW-DF2, 29 differences between them of over 0.2 eV (0.87 on average) were 58% off, and 86% had the right sign. So rev-vdW-DF2 missed our pass mark (0.2 eV and 25%, with differences under 50% off and 85% right in sign). RPBE met it. Trends between faces are barely tested. No measured case had a halogen, a precursor or a large ligand, or was on Mo or a silicide.", "A random 162 steps were searched again on PET-MAD alone, about three times as hard and from another seed. In rev-vdW-DF2 its top was over 0.1 eV lower (about 14% of a typical barrier) in 24, and that much higher in 11. Only 10 of the lower ones were converged saddles that lead to the products, and those were at most 0.5 eV lower.", "As a test of the program alone, VASP made r²SCAN+rVV10 single points on the same structures for 1099 steps of smaller fragments without spin. Its barriers differed from our DFT code's by a mean 0.004 eV (0.6% of their mean size), and by at most 0.03."], "outcome": "The top is a saddle that was converged on DFT's forces, with a negative curvature along its mode. DFT relaxations from its two sides gave the structures before and after it. Those could stop at 0.05 eV/Å, so either may be a shelf and no true minimum.", "top_above_the_reactants_eV": {"rev-vdW-DF2": 1.65, "r²SCAN+rVV10": 1.64, "optB88-vdW": 1.56, "RPBE": 1.45, "range": "0.20 eV, 13% of their mean size (0.09 eV without RPBE)"}, "reaction_energy_eV": {"rev-vdW-DF2": 0.14, "r²SCAN+rVV10": -0.22, "optB88-vdW": 0.14, "RPBE": -0.04, "range": "0.36 eV, 267% of their mean size (0.36 eV without RPBE)", "signs": "differ"}, "rates": {"about": "By transition-state theory, at kT/h over the highest in free energy of the top and the two sides, with no tunnelling, diffusion or count of equivalent paths. Where two fragments meet, a constant is per site, and is to be multiplied by both coverages. The adsorbate's atoms vibrate harmonically on a rigid slab, with imaginary modes and those under 50 cm⁻¹ raised to that, which understates the entropy of what is loosely bound.", "°C": [200, 300, 400], "forward": {"rev-vdW-DF2_zero_point_change_to_the_top_eV": -0.08, "rev-vdW-DF2_prefactor_over_the_top_at_300_°C_per_s": "5.4e+13", "log10_rate_constant_per_s": {"rev-vdW-DF2": [-3.1, -0.1, 2.0], "r²SCAN+rVV10": [-3.0, 0.0, 2.1], "optB88-vdW": [-2.1, 0.7, 2.7], "RPBE": [-1.0, 1.7, 3.5], "range": [2.1, 1.8, 1.5], "range_without_RPBE": [1.0, 0.8, 0.7]}}, "backward": {"rev-vdW-DF2_zero_point_change_to_the_top_eV": -0.01, "rev-vdW-DF2_prefactor_over_the_top_at_300_°C_per_s": "1.2e+13", "log10_rate_constant_per_s": {"rev-vdW-DF2": [-2.9, -0.1, 1.9], "r²SCAN+rVV10": [-6.7, -3.2, -0.7], "optB88-vdW": [-1.9, 0.8, 2.6], "RPBE": [-2.6, 0.1, 2.1], "range": [4.8, 4.0, 3.3], "range_without_RPBE": [4.8, 4.0, 3.3]}}}, "in_rev-vdW-DF2": {"apart": {"CHCHCHCHCHCHCCH*": "C to 2 Al (×2); C to 1 Al (×4)", "C2H2*": "C to 2 Al (×2)", "CHCHCHCHCCH*": "C to 2 Al (×3); C to 1 Al"}, "along_the_path": {"before": {"eV_against_the_top_on_the_structures_mesh": -1.37, "parting_C10–C12_Å": 1.51, "bonded": "C to 2 Al (×3); C to 1 Al (×3)"}, "top": {"eV_against_the_top_on_the_structures_mesh": 0.0, "parting_C10–C12_Å": 2.22, "bonded": "C to 2 Al (×4); C to 1 Al"}, "after": {"eV_against_the_top_on_the_structures_mesh": -0.4, "parting_C10–C12_Å": 3.06, "bonded": "C to 2 Al (×5); C to 1 Al"}}, "at_the_top": {"bonds_to_the_slab_Å": {"C1–Al(s)": [2.01, 2.1], "C3–Al(s)": [2.05, 2.11], "C10–Al(s)": [2.06, 2.24], "C12–Al(s)": [1.94], "C14–Al(s)": [2.02, 2.08]}, "own_bonds_Å": {"C1–C3": 1.5, "C3–C4": 1.4, "C4–C6": 1.42, "C6–C8": 1.39, "C8–C10": 1.44, "C12–C14": 1.43}, "bader_charge_e": -5.02, "bader_charges_e": {"C1": -1.24, "C3": -1.01, "C4": -0.06, "C6": -0.05, "C8": -0.04, "C10": -0.92, "C12": -0.63, "C14": -1.17}, "work_function_eV": {"clean": 4.06, "with_it": 3.9}, "largest_move_of_a_slab_atom_Å": 1.16, "wavenumbers_cm-1": "217i 71 146 180 201 263 316 336 347 369 407 419 439 472 501 511 579 694 712 721 784 790 858 875 925 933 988 1027 1073 1117 1146 1164 1195 1246 1256 1385 1435 1494 2883 2885 2939 2946 2951 2978 3058", "structure_Å": "C1 0.00 0.00 1.57; H2 0.05 0.55 2.53; C3 -0.09 -1.48 1.75; C4 -0.57 -2.04 2.94; H5 -1.07 -1.35 3.64; C6 -0.49 -3.38 3.42; H7 -1.13 -3.60 4.28; C8 0.41 -4.38 3.09; H9 0.37 -5.25 3.75; C10 1.45 -4.42 2.09; H11 2.31 -5.01 2.46; C12 2.94 -2.78 1.92; H13 2.81 -2.39 2.95; C14 4.19 -3.38 1.59; H15 4.86 -3.67 2.42; Al(s) -1.45 0.94 0.38; Al(s) 1.40 0.59 0.25; Al(s) -1.33 -2.16 0.28; Al(s) 1.39 -2.62 0.76; Al(s) 1.11 -5.52 0.38; Al(s) 4.29 -4.72 0.08; Al(s) 5.05 -1.97 0.31"}}, "notes_on_the_results": {"doubts": ["The top moves an atom of the slab by 1.16 Å, so it doesn't simply lie on the face as that was cut."]}, "run_times": ["a search for a fragment's poses with the learned potential PET-MAD (103 atoms): 908 s on 16 vCPUs (Intel Xeon).", "a search for a step's saddles with the learned potential PET-MAD (103 atoms): 1,066 s on 16 vCPUs (AMD EPYC).", "rev-vdW-DF2 search for a saddle and its ends in our DFT code, with the learned potential PET-MAD choosing the steps, 2 runs (103 atoms): 549 to 741 s each on 16 vCPUs (AMD EPYC).", "rev-vdW-DF2 relaxation of a slab in our DFT code (88 atoms): 45 s on 16 vCPUs (AMD EPYC).", "rev-vdW-DF2 single point on a slab in our DFT code, with a search for lower electronic states, 3 runs (88 to 103 atoms): 29 to 243 s each on 16 vCPUs (AMD EPYC).", "r²SCAN+rVV10 single point on a slab in our DFT code, with a search for lower electronic states, 2 runs (88 to 103 atoms): 112 to 128 s each on 16 vCPUs (AMD EPYC).", "optB88-vdW single point on a slab in our DFT code, with a search for lower electronic states, 2 runs (88 to 103 atoms): 32 to 60 s each on 16 vCPUs (AMD EPYC, Intel Xeon).", "RPBE single point on a slab in our DFT code, with a search for lower electronic states, 2 runs (88 to 103 atoms): 34 to 37 s each on 16 vCPUs (AMD EPYC).", "searches for saddles and their ends with a learned potential, and not DFT (103 atoms): 26 s on one shared H100.", "rev-vdW-DF2 force constants of an adsorbate by finite differences in our DFT code, 3 runs (103 atoms): 635 to 675 s each on 16 vCPUs (AMD EPYC)."]}